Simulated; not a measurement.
{"formula": "FeRh2Ir", "space_group": "I-4m2", "property": "Bader charges", "method": {"name": "r²SCAN, with Bader's analysis of the density", "program": "our DFT code", "known_error": "In our tests on over 100 crystals, our DFT code's and VASP's mean charges of an element differed by 0.01 e in the median, and by about 0.3 e at most, in perchlorates, where our DFT code's match a calculation with all the electrons."}, "notes": ["Sites are numbered by element in the order of the structure's list, and are given only where an element's atoms differ by 0.05 e or more.", "A Bader charge is not an oxidation state: in a salt it's usually smaller, and in an alloy it also counts how the atoms share the space.", "Our own script averages the atoms' charges, and gives any maximum of the density on a bond between two like atoms of a non-metal or metalloid to those atoms.", "Electrons between the atoms, as in an electride, count as an atom's unless the density has a maximum there.", "The values leave out spin–orbit coupling.", "The remaining notes are on the crystal's structure and ground state.", "r²SCAN puts the magnetic metals Cr, Fe and Co too low in energy beside many of their compounds, so one that has been made can seem unstable, most of all where that element is among its competing phases.", "r²SCAN can give a metal moments that are too large, or that the real one lacks, and can choose the wrong order."], "caution": "The crystal's structure or ground state is in some doubt; see the notes after the results.", "values": {"mean_charges_e": {"Fe": 0.78, "Rh": -0.15, "Ir": -0.48}, "charges_of_unlike_sites_e": {"Rh1": -0.12, "Rh2": -0.19}, "mean_basin_volumes_Å3": {"Fe": 9.6, "Rh": 14.1, "Ir": 16.4}}, "structure": {"cell": {"a": 3.799, "c": 7.507}, "sites": [["Fe", "2a", 0, 0, 0], ["Rh", "2b", 0, 0, 0.5], ["Rh", "2c", 0, 0.5, 0.25], ["Ir", "2d", 0, 0.5, 0.75]], "relaxed_in": "r²SCAN", "starting_structure": "a calculated one from the Alexandria database"}, "ground_state": {"method": "r²SCAN", "program": "our DFT code", "energy_above_hull_meV_per_atom": 35, "magnetic_order": "antiferromagnetic"}, "notes_on_the_results": {"notes": ["The remaining notes are on the crystal's structure and ground state.", "A non-collinear magnetic order, of which none was calculated, is likely to be lower."]}, "run_times": {"this_property": ["Our DFT code, r²SCAN single point with Bader charges (16 atoms, 432 k-points, spin-polarised): 1.8 min on 16 vCPUs (AMD EPYC)."]}}